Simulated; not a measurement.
{"formula": "Sc3Zr2Cu3", "space_group": "Immm", "property": "Bader charges", "method": {"name": "r²SCAN, with Bader's analysis of the density", "program": "our DFT code", "known_error": "In our tests on over 100 crystals, our DFT code's and VASP's mean charges of an element differed by 0.01 e in the median, and by about 0.3 e at most, in perchlorates, where our DFT code's match a calculation with all the electrons."}, "notes": ["Sites are numbered by element in the order of the structure's list, and are given only where an element's atoms differ by 0.05 e or more.", "A Bader charge is not an oxidation state: in a salt it's usually smaller, and in an alloy it also counts how the atoms share the space.", "Our own script averages the atoms' charges, and gives any maximum of the density on a bond between two like atoms of a non-metal or metalloid to those atoms.", "Electrons between the atoms, as in an electride, count as an atom's unless the density has a maximum there."], "structure": {"cell": {"a": 3.252, "b": 4.692, "c": 19.6}, "sites": [["Sc", "2a", 0, 0, 0], ["Sc", "4j", 0.5, 0, 0.3821], ["Zr", "4i", 0, 0, 0.2279], ["Cu", "2c", 0.5, 0.5, 0], ["Cu", "4j", 0.5, 0, 0.1114]], "relaxed_in": "r²SCAN", "starting_structure": "a calculated one from the Alexandria database"}, "values": {"mean_charges_e": {"Sc": 1.47, "Zr": 0.06, "Cu": -1.51}, "charges_of_unlike_sites_e": {"Sc1": 1.51, "Sc2": 1.44, "Cu1": -1.47, "Cu2": -1.52}, "mean_basin_volumes_Å3": {"Sc": 12.1, "Zr": 22.7, "Cu": 22.6}}, "ground_state": {"method": "r²SCAN", "program": "our DFT code", "energy_above_hull_meV_per_atom": 49, "magnetic_order": "none"}, "run_times": {"this_property": ["Our DFT code, r²SCAN single point with Bader charges (8 atoms, 640 k-points): 44 s on 4 vCPUs (AMD EPYC)."]}}